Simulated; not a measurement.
{"formula": "NaCuCdF6", "space_group": "P-31c", "property": "effective masses", "method": {"name": "r²SCAN without spin–orbit coupling or phonons, as the bare bands' conductivity masses, averaged over each edge's carriers at 300 K", "program": "The DFT code and BoltzTraP2 26.3.1"}, "notes": ["A carrier's mass is the harmonic mean over directions.", "The distance to the next band is the least at one k-point, among the states within 0.1 eV of the edge.", "A density-of-states mass is that of one band with both spins which would hold as many carriers.", "The moments are held in their order, which a real crystal may have lost at 300 K. Another order, even of nearly the same energy, can halve or double a heavy mass.", "Coordinates of k are in the reciprocal axes of the conventional cell.", "The remaining notes are on the crystal's structure and ground state.", "r²SCAN can choose the wrong magnetic order, or give one to a crystal that really has none."], "caution": "Some of these results are doubtful; see the notes after them.", "values": {"electron_mass_mₑ": 36, "electron_masses_by_direction_mₑ": {"in the ab plane": 31, "along c": 49}, "electron_density_of_states_mass_mₑ": 23, "effective_density_of_conduction_states_at_300_K_per_cm3": 2.8e+21, "conduction_bottom_at": "near k = (0.46, 0.07, 0.3)", "distance_to_the_next_conduction_band_of_its_spin_eV": 0.0, "distance_to_the_conduction_bottom_of_the_other_spin_eV": 3.32, "hole_mass_mₑ": 24, "hole_masses_by_direction_mₑ": {"in the ab plane": 20, "along c": 38}, "hole_density_of_states_mass_mₑ": 15, "effective_density_of_valence_states_at_300_K_per_cm3": 1.4e+21, "valence_top_at": "near k = (0.66, −0.32, 0.31)", "distance_to_the_next_valence_band_of_its_spin_eV": 0.0, "distance_to_the_valence_top_of_the_other_spin_eV": 0.22}, "structure": {"cell": {"a": 5.497, "c": 9.121}, "sites": [["Na", "2b", 0, 0, 0], ["Cu", "2c", "1/3", "2/3", 0.25], ["Cd", "2d", "2/3", "1/3", 0.25], ["F", "12i", 0.0465, 0.3808, 0.1346]], "relaxed_in": "r²SCAN", "starting_structure": "a calculated one from the Alexandria database"}, "ground_state": {"method": "r²SCAN", "program": "dft", "energy_above_hull_meV_per_atom": 16, "magnetic_order": "ferromagnetic", "kind_of_order_is_decided_in_this_method": false}, "notes_on_the_results": {"notes": ["The gap of these bands, 2.15 eV, is well under HSE06's, 4.00, but HSE06 can overstate the gaps of such compounds, so either may be the nearer.", "A check of the slopes at some points suggests that the interpolation makes the holes about 10% too heavy.", "The remaining notes are on the crystal's structure and ground state.", "The magnetic order is undecided, since the lowest states are too close to rank with confidence.", "Without a U, the gap in r²SCAN of a compound with moments on an open d shell can be several times too narrow."], "on_the_method": {"known_error": "We have no test on magnets or on bands as narrow as its electrons' and holes', whose masses depend strongly on the functional, and whose real carriers often hop as small polarons."}}, "run_times": {"this_property": ["r²SCAN single point with band energies, 5 runs (18 atoms, 196 k-points, spin-polarised): from 9 s (bands at 2 k-points) to 47 s (bands at 320 k-points) on 16 vCPUs (Intel Xeon), summing to 2.6 min.", "BoltzTraP2, band interpolation and Boltzmann transport (18 atoms, 16 bands, 104 irreducible k-points): 6 s on 4 vCPUs (AMD EPYC).", "Together these used 42 vCPU-minutes."]}}